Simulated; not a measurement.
{"material": "Pm-3m NiAl(110) on P6₃/mmc La(0001)", "family": "joints between two conductors", "design": {"substrate": "La", "film": "NiAl", "fit": 1}, "method": "One abrupt interface between two stoichiometric slabs in vacuum, at 0 K, with the film strained to the substrate. Indices are on the axes of each space group's standard setting. Each crystal was relaxed beforehand in r²SCAN+rVV10 in VASP. The learned potential PET-MAD ranked its faces and endings, and with D3 chose the arrangement, and but for magnetic metals and some other magnets set the film's thinning and inner displacements and each slab's far face, which DFT holds as they are. r²SCAN+rVV10 in our DFT code (PAW, 480 eV, dipole correction) relaxed up to 6 Å on each side of the interface, and the same atoms of each slab alone, for up to three pairs of endings. The values are those of the pair with the highest work of separation less the cost of its two cuts, which is the potential's less what the bare slabs gain in DFT.", "check_against_measurements": {"summary": "The works were compared with published values for 30 pairs. The 6 pairs of solid elements, whose values rest on estimated surface energies, were 0.27 J/m² off (root mean square), but the 24 of a metal on a carbide, nitride or boride, mostly measured as liquid drops and then raised by 28% (the median by which the solid metals' calculated surface energies exceed their liquids' measured surface tensions), were 1.3 J/m² too high on average, and their differences hardly beat predicting none (1.15 against 1.26 J/m²). The work functions of 41 faces, nearly all of elements, were 0.31 eV off, and 0.11 eV too low on average. Works between other compounds, and the distance, are unchecked. About a fifth of the library was added after this comparison: most of its magnets, ordered alloys and semimetals, every crystal of over 24 atoms, and those with Pr, Nd or a noble gas.", "properties": {"work of separation": {"bar": "missed, with an error in a change of 1.18 J/m², against a bar of 0.45 and 1.44 for predicting no change", "least_change_taken_as_resolved": "1.45 J/m²"}, "contact potential": {"bar": "missed, with an error in a change of 0.41 eV, against a bar of 0.30 and 0.82 for predicting no change", "least_change_taken_as_resolved": "0.45 eV"}}}, "warnings": ["Nothing tests how far the two crystals would react in time, or whether this interface could be grown. Other faces, endings or oxygen contents can give very different values."], "caution": "Some of these results are doubtful; see the notes after them.", "substrate": {"formula": "La", "space_group": "P6_3/mmc", "lattice_lengths_A": [3.75, 3.75, 11.956], "face": "(0001)", "cells_in_the_ending": 1, "outer_planes_before_relaxing": "La, La at 3.0 Å", "bare_work_function_eV": 3.39}, "film": {"formula": "NiAl", "space_group": "Pm-3m", "lattice_lengths_A": [2.857, 2.857, 2.857], "face": "(110)", "cells_in_the_ending": 1, "outer_planes_before_relaxing": "NiAl, NiAl at 2.0 Å", "on_the_relaxed_bare_face": "each element's outermost atom lies at a depth of 0.0 Å for Al and 0.2 Å for Ni", "note": "The lattice lengths are the unstrained crystal's, and the bare levels the strained film's.", "bare_work_function_eV": 4.88}, "fit": "14 cells of NiAl(110) on 13 of La(0001), with [1-11] along [5-4-10], in 158.3 Å² and 220 atoms; the film is strained by +0.4% and −2.5% in the plane and +1.1% along its normal", "values": {"work_of_separation_J_per_m2": 2.57, "shortest_distance_across_A": 2.74, "contact_potential_eV": 1.48}, "standard_errors": {}, "definitions": {"work_of_separation_J_per_m2": "The energy to part the interface into two relaxed slabs, with the film still strained.", "shortest_distance_across_A": "The shortest distance between an atom of the substrate and one of the film.", "contact_potential_eV": "The film's work function less the substrate's, on the bare faces that join."}, "search": ["the learned potential PET-MAD, with D3's dispersion, relaxed 32 placings, and has a work of separation of 2.46 J/m² for this one", "La ends, before relaxing and in one cell of its face, in La, La at 3.0 Å", "NiAl ends, before relaxing and in one cell of its face, in NiAl, NiAl at 2.0 Å"], "other_endings": [], "bonding": "shortest distance across 2.74 Å (Ni–La, the film's atom first); contacts within 1.17 times their covalent radii and 0.7 Å of both atoms' shortest: Ni–La 12.6 per nm² at 2.74–3.60 Å, Al–La 13.3 per nm² at 2.99–3.66 Å", "structure": {"cell_A": [[-1.875, 9.743, 0.0], [-15.001, -6.496, 0.0], [0.0, 0.0, 34.56]], "symbols": "La La La La La La La La La La La La La La La La La La La La La La La La La La La La La La La La La La La La La La La La La La La La La La La La La La La La Ni Al Ni Al Ni Al Ni Al Ni Al Ni Al Ni Al Ni Al Ni Al Ni Al Ni Al Ni Al Ni Al Ni Al Ni Al Ni Al Ni Al Ni Al Ni Al Ni Al Ni Al Ni Al Ni Al Ni Al Ni Al Ni Al Ni Al Ni Al Ni Al Ni Al Ni Al Ni Al Ni Al Ni Al Ni Al Ni Al Ni Al Ni Al Ni Al Ni Al Ni Al Ni Al Ni Al Ni Al Ni Al Ni Al Ni Al Ni Al Ni Al Ni Al Ni Al Ni Al Ni Al Ni Al Ni Al Ni Al Ni Al Ni Al Ni Al Ni Al Ni Al Ni Al Ni Al Ni Al Ni Al Ni Al Ni Al Ni Al Ni Al Ni Al Ni Al Ni Al Ni Al Ni Al Ni Al Ni Al Ni Al Ni Al Ni Al Ni Al Ni Al Ni Al Ni Al Ni Al", "substrate_atoms": 52, "positions_from_the_learned_potential_A": [[-13.12, -1.09, 6.56], [-13.11, -3.26, 9.33], [-11.05, -4.29, 12.3], [-14.0, -6.01, 15.03], [-15.0, 2.16, 6.56], [-14.99, -0.01, 9.33], [-12.96, -1.0, 12.35], [-0.78, 3.93, 15.09], [-9.37, -1.09, 6.56], [-9.36, -3.26, 9.33], [-9.23, 5.54, 12.34], [-11.9, 4.05, 15.12], [-11.25, 2.16, 6.56], [-11.24, -0.01, 9.33], [-9.21, -1.0, 12.3], [-12.12, -2.94, 15.01], [-11.25, -4.34, 6.56], [-13.11, 3.24, 9.33], [-11.1, 2.25, 12.35], [-13.79, 0.75, 15.14], [-7.5, 2.16, 6.56], [-7.49, -0.01, 9.33], [-5.49, -0.93, 12.35], [-8.14, -2.46, 15.05], [-9.37, 5.41, 6.56], [-9.36, 3.24, 9.33], [-7.35, 2.29, 12.28], [-10.28, 0.24, 15.09], [-3.75, 2.16, 6.56], [-3.74, -0.01, 9.33], [-3.59, 8.75, 12.35], [-6.56, 6.9, 15.16], [-5.62, 5.41, 6.56], [-5.61, 3.24, 9.33], [-3.6, 2.29, 12.41], [-6.37, 0.78, 14.98], [-5.62, -1.09, 6.56], [-7.49, 6.48, 9.33], [-5.48, 5.53, 12.28], [-8.41, 3.54, 15.15], [-15.0, -4.34, 6.56], [-16.86, 3.24, 9.33], [-14.81, 2.23, 12.39], [-2.68, 7.11, 15.04], [-1.87, 5.41, 6.56], [-1.86, 3.24, 9.33], [-14.83, -4.25, 12.35], [-2.8, 0.56, 15.12], [-3.75, 8.65, 6.56], [-3.74, 6.48, 9.33], [-1.71, 5.52, 12.42], [-4.53, 3.98, 15.0], [-13.76, -1.17, 27.86], [-0.84, 4.05, 28.0], [-14.57, -3.03, 25.86], [-15.04, -0.59, 25.91], [-13.77, -1.17, 23.87], [-0.84, 4.05, 23.86], [-14.57, -3.02, 21.83], [-15.03, -0.59, 21.86], [-13.78, -1.15, 19.84], [-0.85, 4.05, 19.75], [-14.57, -3.03, 17.69], [-15.09, -0.57, 17.77], [-1.31, 6.49, 27.86], [-3.38, 5.21, 28.0], [-2.11, 4.63, 25.86], [-2.58, 7.06, 25.91], [-1.31, 6.48, 23.87], [-3.39, 5.21, 23.86], [-2.11, 4.62, 21.83], [-2.58, 7.06, 21.86], [-1.29, 6.47, 19.89], [-3.38, 5.18, 19.8], [-2.14, 4.64, 17.67], [-2.58, 7.05, 17.97], [-14.7, 3.7, 27.86], [-1.78, 8.92, 28.0], [-15.51, 1.84, 25.86], [-14.1, -5.46, 25.91], [-14.7, 3.7, 23.87], [-1.78, 8.92, 23.86], [-15.5, 1.85, 21.84], [-14.1, -5.46, 21.86], [-14.7, 3.71, 19.87], [-1.78, 8.92, 19.8], [-15.55, 1.86, 17.69], [-14.12, -5.43, 17.93], [-5.46, 3.94, 27.86], [-7.54, 2.66, 28.0], [-6.27, 2.08, 25.86], [-6.73, 4.51, 25.91], [-5.46, 3.93, 23.87], [-7.54, 2.65, 23.86], [-6.27, 2.06, 21.82], [-6.74, 4.51, 21.84], [-5.46, 3.91, 19.84], [-7.52, 2.64, 19.78], [-6.24, 2.07, 17.7], [-6.68, 4.49, 17.73], [-3.85, 7.65, 27.86], [-5.93, 6.37, 28.0], [-4.66, 5.79, 25.86], [-5.13, 8.22, 25.91], [-3.85, 7.64, 23.87], [-5.93, 6.37, 23.86], [-4.66, 5.78, 21.83], [-5.14, 8.22, 21.86], [-3.87, 7.64, 19.89], [-5.91, 6.34, 19.79], [-4.62, 5.75, 17.7], [-5.07, 8.18, 17.76], [-0.37, 1.62, 27.86], [-2.45, 0.34, 28.0], [-1.18, -0.24, 25.86], [-1.65, 2.19, 25.91], [-0.37, 1.61, 23.87], [-2.45, 0.33, 23.86], [-1.18, -0.25, 21.83], [-1.65, 2.19, 21.87], [-0.39, 1.63, 19.88], [-2.44, 0.31, 19.76], [-1.15, -0.27, 17.68], [-1.63, 2.18, 17.76], [-9.61, 1.38, 27.86], [-11.69, 0.11, 28.0], [-10.42, -0.48, 25.86], [-10.89, 1.96, 25.91], [-9.61, 1.38, 23.87], [-11.69, 0.1, 23.86], [-10.41, -0.47, 21.82], [-10.88, 1.96, 21.83], [-9.62, 1.38, 19.79], [-11.69, 0.12, 19.8], [-10.44, -0.49, 17.78], [-10.92, 2.0, 17.71], [-8.0, 5.1, 27.86], [-10.08, 3.82, 28.0], [-8.81, 3.24, 25.86], [-9.28, 5.67, 25.91], [-8.01, 5.09, 23.87], [-10.08, 3.81, 23.86], [-8.81, 3.24, 21.83], [-9.28, 5.67, 21.83], [-8.0, 5.08, 19.8], [-10.09, 3.82, 19.81], [-8.83, 3.22, 17.84], [-9.26, 5.65, 17.71], [-4.52, -0.94, 27.86], [-6.6, -2.21, 28.0], [-7.2, 6.95, 25.86], [-5.8, -0.36, 25.91], [-4.52, -0.94, 23.87], [-6.6, -2.22, 23.86], [-7.21, 6.94, 21.83], [-5.8, -0.37, 21.84], [-4.52, -0.97, 19.82], [-6.61, -2.23, 19.8], [-7.2, 6.91, 17.84], [-5.75, -0.43, 17.76], [-2.92, 2.78, 27.86], [-4.99, 1.5, 28.0], [-3.72, 0.92, 25.86], [-4.19, 3.35, 25.91], [-2.92, 2.77, 23.87], [-4.99, 1.49, 23.86], [-3.72, 0.9, 21.83], [-4.19, 3.34, 21.85], [-2.9, 2.74, 19.87], [-5.0, 1.47, 19.79], [-3.72, 0.9, 17.75], [-4.15, 3.3, 17.89], [-12.16, 2.54, 27.86], [-14.23, 1.27, 28.0], [-12.96, 0.68, 25.86], [-13.43, 3.12, 25.91], [-12.16, 2.54, 23.87], [-14.24, 1.26, 23.86], [-12.96, 0.69, 21.83], [-13.42, 3.12, 21.85], [-12.17, 2.56, 19.81], [-14.26, 1.29, 19.78], [-12.98, 0.72, 17.8], [-13.5, 3.14, 17.75], [-8.67, -3.49, 27.86], [-12.63, 4.98, 28.0], [-11.36, 4.39, 25.86], [-9.95, -2.91, 25.91], [-8.68, -3.49, 23.87], [-12.63, 4.97, 23.86], [-11.36, 4.4, 21.83], [-9.95, -2.91, 21.83], [-8.69, -3.49, 19.79], [-12.65, 5.0, 19.78], [-11.35, 4.43, 17.82], [-9.99, -2.9, 17.7], [-7.07, 0.22, 27.86], [-9.14, -1.05, 28.0], [-7.87, -1.64, 25.86], [-8.34, 0.8, 25.91], [-7.07, 0.22, 23.87], [-9.15, -1.06, 23.86], [-7.88, -1.64, 21.82], [-8.34, 0.8, 21.83], [-7.07, 0.21, 19.79], [-9.15, -1.05, 19.78], [-7.87, -1.61, 17.75], [-8.33, 0.8, 17.7], [-11.22, -2.33, 27.86], [-13.3, -3.6, 28.0], [-12.03, -4.19, 25.86], [-12.49, -1.75, 25.91], [-11.22, -2.33, 23.87], [-13.3, -3.61, 23.86], [-12.02, -4.18, 21.83], [-12.49, -1.75, 21.84], [-11.23, -2.32, 19.8], [-13.3, -3.58, 19.79], [-12.06, -4.18, 17.7], [-12.55, -1.68, 17.79]], "relaxed_positions_A": [[-13.12, -1.09, 6.56], [-13.11, -3.26, 9.33], [-11.09, -4.31, 12.3], [-13.56, -5.79, 15.06], [-15.0, 2.16, 6.56], [-14.99, -0.01, 9.33], [-13.03, -1.12, 12.41], [-0.46, 4.03, 15.24], [-9.37, -1.09, 6.56], [-9.36, -3.26, 9.33], [-9.29, 5.5, 12.36], [-11.64, 4.18, 15.26], [-11.25, 2.16, 6.56], [-11.24, -0.01, 9.33], [-9.28, -1.03, 12.27], [-11.76, -2.66, 15.07], [-11.25, -4.34, 6.56], [-13.11, 3.24, 9.33], [-11.16, 2.21, 12.35], [-13.52, 0.86, 15.27], [-7.5, 2.16, 6.56], [-7.49, -0.01, 9.33], [-5.53, -0.97, 12.34], [-7.85, -2.28, 15.21], [-9.37, 5.41, 6.56], [-9.36, 3.24, 9.33], [-7.44, 2.21, 12.29], [-9.93, 0.55, 15.16], [-3.75, 2.16, 6.56], [-3.74, -0.01, 9.33], [-3.7, 8.61, 12.42], [-6.21, 7.22, 15.2], [-5.62, 5.41, 6.56], [-5.61, 3.24, 9.33], [-3.62, 2.26, 12.32], [-6.04, 1.07, 15.19], [-5.62, -1.09, 6.56], [-7.49, 6.48, 9.33], [-5.58, 5.44, 12.36], [-8.1, 3.9, 15.19], [-15.0, -4.34, 6.56], [-16.86, 3.24, 9.33], [-14.82, 2.18, 12.28], [-2.23, 7.39, 15.09], [-1.87, 5.41, 6.56], [-1.86, 3.24, 9.33], [-14.92, -4.42, 12.44], [-2.43, 0.76, 15.23], [-3.75, 8.65, 6.56], [-3.74, 6.48, 9.33], [-1.68, 5.42, 12.23], [-4.16, 4.33, 15.13], [-13.7, -1.13, 28.01], [-0.78, 4.09, 28.15], [-14.51, -2.99, 26.01], [-14.97, -0.56, 26.06], [-13.7, -1.14, 24.02], [-0.78, 4.08, 24.01], [-14.5, -2.97, 21.97], [-14.97, -0.55, 22.0], [-13.72, -1.08, 19.97], [-0.78, 4.11, 19.88], [-14.49, -2.95, 17.85], [-15.01, -0.49, 17.9], [-1.24, 6.52, 28.01], [-3.32, 5.25, 28.15], [-2.05, 4.66, 26.01], [-2.52, 7.1, 26.06], [-1.25, 6.52, 24.02], [-3.32, 5.24, 24.01], [-2.04, 4.66, 21.97], [-2.51, 7.1, 22.01], [-1.23, 6.54, 20.02], [-3.3, 5.23, 19.91], [-2.06, 4.67, 17.77], [-2.52, 7.1, 18.05], [-14.64, 3.74, 28.01], [-1.71, 8.96, 28.15], [-15.44, 1.88, 26.01], [-14.04, -5.43, 26.06], [-14.64, 3.73, 24.02], [-1.71, 8.95, 24.01], [-15.44, 1.9, 21.97], [-14.03, -5.42, 22.0], [-14.64, 3.78, 19.97], [-1.72, 8.98, 19.91], [-15.48, 1.94, 17.8], [-14.07, -5.36, 18.01], [-5.4, 3.97, 28.01], [-7.47, 2.7, 28.15], [-6.2, 2.11, 26.01], [-6.67, 4.55, 26.06], [-5.4, 3.97, 24.02], [-7.47, 2.69, 24.01], [-6.2, 2.09, 21.96], [-6.67, 4.54, 21.98], [-5.37, 3.94, 19.98], [-7.45, 2.67, 19.9], [-6.14, 2.1, 17.86], [-6.58, 4.52, 17.88], [-3.79, 7.68, 28.01], [-5.86, 6.41, 28.15], [-4.59, 5.82, 26.01], [-5.06, 8.26, 26.06], [-3.79, 7.68, 24.02], [-5.87, 6.4, 24.01], [-4.59, 5.81, 21.96], [-5.06, 8.25, 22.0], [-3.79, 7.67, 20.02], [-5.84, 6.37, 19.9], [-4.53, 5.8, 17.8], [-4.99, 8.24, 17.93], [-0.31, 1.65, 28.01], [-2.38, 0.38, 28.15], [-1.11, -0.21, 26.01], [-1.58, 2.23, 26.06], [-0.31, 1.65, 24.02], [-2.38, 0.37, 24.01], [-1.11, -0.21, 21.97], [-1.57, 2.23, 22.01], [-0.32, 1.68, 20.02], [-2.37, 0.36, 19.89], [-1.08, -0.2, 17.78], [-1.56, 2.25, 17.95], [-9.55, 1.42, 28.01], [-11.62, 0.14, 28.15], [-10.35, -0.44, 26.01], [-10.82, 2.0, 26.06], [-9.55, 1.41, 24.02], [-11.63, 0.14, 24.01], [-10.35, -0.42, 21.95], [-10.82, 2.01, 21.96], [-9.54, 1.42, 19.91], [-11.62, 0.18, 19.93], [-10.36, -0.41, 17.87], [-10.83, 2.06, 17.86], [-7.94, 5.13, 28.01], [-10.02, 3.86, 28.15], [-8.75, 3.27, 26.01], [-9.22, 5.71, 26.06], [-7.94, 5.13, 24.02], [-10.02, 3.85, 24.01], [-8.74, 3.28, 21.95], [-9.21, 5.71, 21.96], [-7.92, 5.1, 19.93], [-10.0, 3.86, 19.92], [-8.72, 3.24, 17.89], [-9.18, 5.68, 17.87], [-4.46, -0.9, 28.01], [-6.53, -2.18, 28.15], [-7.14, 6.98, 26.01], [-5.73, -0.32, 26.06], [-4.46, -0.91, 24.02], [-6.54, -2.18, 24.01], [-7.13, 6.97, 21.96], [-5.73, -0.34, 21.98], [-4.43, -0.94, 19.98], [-6.52, -2.2, 19.91], [-7.11, 6.92, 17.89], [-5.67, -0.41, 17.92], [-2.85, 2.81, 28.01], [-4.93, 1.54, 28.15], [-3.66, 0.95, 26.01], [-4.13, 3.39, 26.06], [-2.85, 2.81, 24.02], [-4.93, 1.53, 24.01], [-3.65, 0.94, 21.97], [-4.12, 3.38, 22.0], [-2.83, 2.79, 20.02], [-4.91, 1.5, 19.92], [-3.64, 0.91, 17.84], [-4.07, 3.32, 18.0], [-12.09, 2.58, 28.01], [-14.17, 1.3, 28.15], [-12.9, 0.72, 26.01], [-13.37, 3.16, 26.06], [-12.09, 2.57, 24.02], [-14.17, 1.3, 24.01], [-12.9, 0.74, 21.96], [-13.36, 3.17, 21.98], [-12.1, 2.63, 19.93], [-14.19, 1.35, 19.9], [-12.89, 0.79, 17.95], [-13.42, 3.22, 17.85], [-8.61, -3.45, 28.01], [-12.56, 5.02, 28.15], [-11.29, 4.43, 26.01], [-9.88, -2.88, 26.06], [-8.61, -3.46, 24.02], [-12.56, 5.01, 24.01], [-11.29, 4.44, 21.95], [-9.88, -2.87, 21.97], [-8.61, -3.44, 19.91], [-12.59, 5.06, 19.9], [-11.29, 4.5, 17.96], [-9.89, -2.83, 17.82], [-7.0, 0.26, 28.01], [-9.08, -1.02, 28.15], [-7.81, -1.6, 26.01], [-8.28, 0.84, 26.06], [-7.0, 0.25, 24.02], [-9.08, -1.02, 24.01], [-7.81, -1.61, 21.95], [-8.28, 0.83, 21.97], [-6.98, 0.24, 19.93], [-9.08, -1.01, 19.9], [-7.79, -1.57, 17.9], [-8.22, 0.84, 17.86], [-11.15, -2.29, 28.01], [-13.23, -3.57, 28.15], [-11.96, -4.15, 26.01], [-12.43, -1.72, 26.06], [-11.16, -2.3, 24.02], [-13.23, -3.57, 24.01], [-11.96, -4.13, 21.96], [-12.42, -1.7, 21.98], [-11.16, -2.26, 19.92], [-13.24, -3.52, 19.92], [-12.0, -4.08, 17.82], [-12.47, -1.61, 17.92]], "largest_force_eV_per_A": 0.189}, "notes_on_the_results": {"warnings": ["The joined cell has rearranged, moving an atom of La in La by 2.8 Å, and another search could end elsewhere.", "Alone, the slab of La has rearranged, moving an atom of La by 2.1 Å, much as in the joined cell. Its bare levels are that slab's, and the work is measured against it.", "Relaxation hadn't settled in the joined cell (0.19 eV/Å)."]}, "run_times": ["structure search with the learned potential PET-MAD and D3 (220 atoms): 399 s on 16 vCPUs (AMD EPYC).", "r²SCAN+rVV10 relaxation of a slab in our DFT code, 4 runs (52 to 220 atoms): 295 to 5,883 s each on 16 vCPUs (AMD EPYC, Intel Xeon).", "r²SCAN+rVV10 single point of a slab in our DFT code (220 atoms): 926 s on 60 vCPUs (AMD EPYC).", "r²SCAN+rVV10 single point of a slab in our DFT code (52 atoms): 261 s on 16 vCPUs (Intel Xeon).", "r²SCAN+rVV10 relaxation of a slab in our DFT code (168 atoms): 242 s on 16 vCPUs (AMD EPYC).", "r²SCAN+rVV10 single point of a slab in our DFT code (168 atoms): 115 s on 16 vCPUs (AMD EPYC).", "a step, with no result as it stopped with an error, 2 runs: 682 to 828 s each on 16 vCPUs (AMD EPYC)."]}